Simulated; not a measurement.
{"formula": "CaSi(BO3)2", "space_group": "R-3", "property": "infrared spectrum", "method": {"name": "r²SCAN, from the harmonic vibrations at Γ and the Born charges", "program": "dft", "known_error": "In our tests of r²SCAN on 200 measured infrared and Raman lines of 41 crystals, half of the frequencies were within 1.6% and nine in ten within 7%, soft ones worst, but no intensity was compared with a measurement."}, "notes": ["By symmetry, the optical modes are 4Ag + 4Eg, seen in Raman spectra alone; and 5Au + 5Eu, seen in infrared spectra alone.", "Only a few kinds of bond are examined in naming a mode's motion, so it may also stretch others.", "The lines are at their harmonic, transverse frequencies. Stability away from Γ wasn't calculated. Intensities are areas, averaged over directions and for a mole of the formula as it's written. A relative one has the largest as 100, and is null where symmetry forbids the line. Brackets give the direction of the field that is absorbed. Only the main shares of the kinetic energy are given.", "The remaining notes are on the crystal's structure and ground state.", "The gap in r²SCAN is typically 20 to 30% too narrow, by our tests."], "values": {"infrared_active_lines": 10, "strongest_line_cm-1": 1266, "its_intensity_km_per_mol": 4516, "total_intensity_km_per_mol": 9156, "highest_polar_longitudinal_frequency_cm-1": 1439, "lines": [{"frequency_cm-1": 195, "symmetry": "Eu (⊥ c)", "relative_intensity": 8, "raman_active": false, "kinetic_energy": "Ca 73%, O 22%"}, {"frequency_cm-1": 240, "symmetry": "Au (∥ c)", "relative_intensity": 8, "raman_active": false, "kinetic_energy": "Ca 66%, O 33%"}, {"frequency_cm-1": 241, "symmetry": "Eg", "relative_intensity": null, "raman_active": true, "kinetic_energy": "O 90%", "motion": "shifts BO₃ groups"}, {"frequency_cm-1": 358, "symmetry": "Ag", "relative_intensity": null, "raman_active": true, "kinetic_energy": "O 94%", "motion": "turns BO₃ groups"}, {"frequency_cm-1": 364, "symmetry": "Eu (⊥ c)", "relative_intensity": 0, "raman_active": false, "kinetic_energy": "O 87%", "motion": "turns BO₃ groups"}, {"frequency_cm-1": 412, "symmetry": "Au (∥ c)", "relative_intensity": 1, "raman_active": false, "kinetic_energy": "O 85%", "motion": "turns BO₃ groups"}, {"frequency_cm-1": 441, "symmetry": "Eg", "relative_intensity": null, "raman_active": true, "kinetic_energy": "O 94%", "motion": "turns BO₃ groups"}, {"frequency_cm-1": 484, "symmetry": "Ag", "relative_intensity": null, "raman_active": true, "kinetic_energy": "O 62%, B 38%", "motion": "shifts BO₃ groups"}, {"frequency_cm-1": 533, "symmetry": "Eu (⊥ c)", "relative_intensity": 58, "raman_active": false, "kinetic_energy": "Si 70%, O 28%", "motion": "stretches Si–O"}, {"frequency_cm-1": 542, "symmetry": "Au (∥ c)", "relative_intensity": 4, "raman_active": false, "kinetic_energy": "Si 72%, B 23%", "motion": "stretches Si–O"}, {"frequency_cm-1": 684, "symmetry": "Eg", "relative_intensity": null, "raman_active": true, "kinetic_energy": "O 92%", "motion": "bends BO₃ groups"}, {"frequency_cm-1": 712, "symmetry": "Eu (⊥ c)", "relative_intensity": 3, "raman_active": false, "kinetic_energy": "O 85%", "motion": "bends BO₃ groups"}, {"frequency_cm-1": 753, "symmetry": "Au (∥ c)", "relative_intensity": 19, "raman_active": false, "kinetic_energy": "B 60%, O 29%", "motion": "bends BO₃ groups"}, {"frequency_cm-1": 763, "symmetry": "Ag", "relative_intensity": null, "raman_active": true, "kinetic_energy": "B 57%, O 43%", "motion": "bends BO₃ groups"}, {"frequency_cm-1": 1012, "symmetry": "Au (∥ c)", "relative_intensity": 1, "raman_active": false, "kinetic_energy": "O 98%", "motion": "stretches B–O symmetrically"}, {"frequency_cm-1": 1015, "symmetry": "Ag", "relative_intensity": null, "raman_active": true, "kinetic_energy": "O 100%", "motion": "stretches B–O symmetrically"}, {"frequency_cm-1": 1261, "symmetry": "Eg", "relative_intensity": null, "raman_active": true, "kinetic_energy": "B 75%, O 25%", "motion": "stretches B–O antisymmetrically"}, {"frequency_cm-1": 1266, "symmetry": "Eu (⊥ c)", "relative_intensity": 100, "raman_active": false, "kinetic_energy": "B 73%, O 26%", "motion": "stretches B–O antisymmetrically"}]}, "structure": {"cell": {"a": 4.616, "c": 15.314}, "sites": [["Ca", "3a", 0, 0, 0], ["Si", "3b", 0, 0, 0.5], ["B", "6c", 0, 0, 0.2307], ["O", "18f", 0.0102, 0.4048, 0.9016]], "relaxed_in": "r²SCAN", "starting_structure": "a calculated one from the Open Quantum Materials Database"}, "ground_state": {"method": "r²SCAN", "program": "dft", "energy_above_hull_meV_per_atom": 68, "magnetic_order": "none"}, "notes_on_the_results": {"notes": ["The Born charges, as means over directions and each element's atoms, are 2.52 for Ca, 4.00 for Si, 2.20 for B and −1.82 for O. A line's dipole needn't follow from the mean Born charges, since their principal values run from 0.96 to 2.81 for B and from −2.56 to −1.19 for O."]}, "run_times": {"this_property": ["r²SCAN DFPT Γ-point phonons, permittivity and Born charges with their ground state (10 atoms, 100 k-points, further k-points of its own for the field's response): 13 s on 16 vCPUs (AMD EPYC)."]}}